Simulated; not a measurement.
{"material": "amorphous SiO₂/largely crystalline HfO₂ with an oxide layer of 50% Ga and 50% Y", "family": "dipole layers between amorphous silica and largely crystalline hafnia", "design": {"dopant": "Ga", "codopant": "Y", "share": 50}, "added_cations_1e14_per_cm2": {"Ga": 3.63, "Y": 3.63}, "method": "Learned potentials made this structure. NEP89 quenched the two films, and PET-MAD relaxed them, and then, with every mass set to 25 u, melted the middle of the stack at 5000 K, held it at 3200 K for 4.5 ps, cooled it to 1400 K in 9 ps and then to 100 K, and relaxed it. r²SCAN at 500 eV (PAW, Γ point, dipole correction) then relaxed it for up to 12 steps, towards 0.12 eV/Å. Atoms tagged 0 stayed where the potentials put them, and those tagged 2 moved as one body. The undoped stacks' and crystalline oxides' values were calculated beforehand in the DFT code, with the same PAW files. A threshold shift is the vacuum step of a blank, which is the same stack with a layer of HfO₂, less this stack's.", "check_against_measurements": "This method missed its check: for six elements, differences between mean shifts were 0.32 V off, where 0.25 was allowed and predicting no change gives 0.44. That supports a large change's direction, and not its size. The other quantities are unchecked. No measured shift was compared for Ga. Measured with Y alone, in other stacks: −0.14 V for 0.1 nm of its oxide, and −0.22 V for 0.7 nm (Zheng et al., IEEE Transactions on Electron Devices, 2022).", "limits": "There is no silicon channel, gate metal or fixed charge, and the layer was put at the interface by hand. The potentials have no explicit long-range electrostatics. PET-MAD's energies favour large dipoles more than r²SCAN's do, so it probably exaggerates differences between layers. The slab's free faces can set its gap. The melt's height is fixed by an assumed volume for each oxide, which the added thickness mostly repeats.", "note": "This is one small glass. Its step scatters from glass to glass by 0.6 to 1.2 V, depending on the layer, so only the mean of many is a prediction. A state's shares are as the DFT code divides it among the atoms, and another division would give other shares.", "zero_of_the_shifts": "The blank only adds HfO₂ to HfO₂, which should shift nothing, yet its vacuum step lies 0.26 ± 0.05 V from that of the stack with no layer, for an unknown cause. So the zero of these shifts is unsure by about that much, and those from the blank were mostly more negative than the measured ones. This layer's mean shift is negative from the blank and positive from the stack with no layer, so the calculation doesn't show which way it moves a threshold.", "threshold_shift_of_all_cells_V": {"mean": -0.249, "standard_error": 0.071, "cells": 126, "mean_from_the_stack_with_no_layer": 0.009}, "r2SCAN": {"vacuum_step_hafnia_less_silica_eV": -1.737, "slab_gap_eV": 3.854, "highest_filled_state_shares": {"Si": 0.02, "O": 0.95, "Hf": 0.01, "Y": 0.02, "Ga": 0.01}, "lowest_empty_state_shares": {"Si": 0.0, "O": 0.4, "Hf": 0.59, "Y": 0.0, "Ga": 0.0}, "threshold_shift_V": 0.345, "largest_force_left_eV_per_angstrom": 0.604, "dopants": {"Ga": {"effective_coordination_number": 3.6, "oxygen_bond_angstrom": 1.838, "share_of_its_oxygens_on_Si": 0.43, "share_of_its_oxygens_on_Hf": 0.36}, "Y": {"effective_coordination_number": 4.9, "oxygen_bond_angstrom": 2.237, "share_of_its_oxygens_on_Si": 0.25, "share_of_its_oxygens_on_Hf": 0.56}}, "Si_O_Si_bridges": 44, "oxygens_on_one_Si": 8, "O_O_bonds": 0}, "structure_from_the_learned_potentials": {"cell_angstrom": [10.5, 10.5, 29.0], "elements": "Si O O O O O O O O O Si Si O Si O O O O O Si O O Si Si Si O O Si O O O O O Si Si Si Si O O O Si O Si O O Si O Si O O O O O O O Si Si O O Si O Si Si O O Si O O O O O Si Hf Hf O Hf Hf O O O Hf O Hf O O O O O O O O O O O Hf Hf O O O O O O O O O O O Hf O O O Hf O Hf Hf O Hf O O Hf O Hf Hf O O Hf O O Hf O O Hf Hf O Hf O O O Hf O Hf O O Hf Y O O O Y O O O O O Ga O Ga Y O Y Ga Ga O O", "tags": "01001000000011111010000110011010001111010101011010101011001001100001111011121212221222222221112211222112122112121211121212221112211121211112122111111111111111111111", "positions_angstrom": [[1.001, 0.464, 6.298], [0.801, 9.717, 10.243], [0.733, 9.462, 5.672], [10.414, 1.648, 5.957], [2.811, 9.516, 12.098], [9.079, 9.995, 8.636], [3.467, 5.588, 7.511], [7.79, 6.24, 5.31], [2.524, 7.428, 5.685], [0.857, 7.606, 7.623], [3.625, 1.691, 6.762], [9.263, 5.832, 5.893], [9.612, 2.197, 12.24], [4.293, 10.189, 12.06], [7.503, 0.607, 12.186], [7.264, 3.21, 12.728], [8.109, 8.585, 12.997], [1.061, 4.887, 7.86], [4.212, 0.856, 13.315], [0.24, 6.236, 8.253], [2.949, 3.075, 7.249], [9.174, 3.035, 7.99], [0.988, 7.881, 6.021], [6.575, 5.656, 10.475], [4.233, 3.55, 10.57], [4.939, 6.402, 5.362], [7.831, 2.153, 5.932], [0.358, 2.328, 11.223], [0.284, 6.279, 9.859], [4.55, 7.909, 7.442], [5.312, 4.705, 10.83], [6.599, 3.22, 7.99], [0.977, 0.293, 7.904], [2.572, 4.368, 8.123], [8.01, 2.134, 11.866], [0.006, 0.142, 9.163], [0.82, 5.561, 11.22], [7.453, 9.107, 10.508], [10.41, 6.859, 5.3], [5.588, 9.314, 12.489], [3.802, 6.824, 6.477], [7.874, 2.378, 10.24], [9.294, 2.764, 6.366], [7.733, 4.878, 9.617], [5.089, 1.95, 6.094], [7.2, 9.523, 12.065], [3.0, 4.066, 9.641], [7.906, 3.385, 8.967], [1.582, 1.341, 11.7], [3.947, 0.714, 7.995], [4.971, 2.347, 9.798], [9.305, 6.053, 7.517], [10.408, 1.624, 9.824], [6.349, 5.993, 7.472], [2.359, 5.963, 11.573], [3.812, 2.572, 13.552], [7.565, 9.588, 8.966], [6.233, 4.165, 5.535], [0.216, 9.821, 12.722], [6.339, 5.727, 5.866], [6.504, 0.295, 8.74], [5.026, 0.844, 9.212], [1.364, 10.2, 11.693], [2.498, 0.951, 5.85], [7.126, 8.416, 7.947], [6.422, 2.822, 6.403], [9.533, 4.225, 5.641], [0.699, 3.914, 11.124], [5.875, 6.943, 9.737], [3.668, 3.118, 12.019], [4.513, 0.026, 10.51], [5.906, 7.376, 8.177], [1.582, 2.594, 19.556], [8.705, 2.742, 19.591], [2.398, 2.682, 14.335], [8.738, 6.972, 23.271], [5.211, 8.314, 19.612], [1.735, 8.227, 21.686], [3.36, 9.466, 20.032], [1.738, 0.252, 21.881], [3.487, 9.639, 22.17], [5.237, 8.227, 21.688], [7.138, 5.32, 18.049], [10.49, 5.823, 23.694], [3.487, 3.016, 23.641], [8.738, 5.5, 21.885], [10.488, 8.262, 23.643], [5.236, 2.976, 21.685], [6.983, 3.015, 23.641], [6.987, 8.265, 23.646], [3.489, 0.576, 23.695], [1.567, 1.276, 17.942], [3.465, 4.095, 20.09], [8.502, 9.223, 17.764], [3.488, 4.388, 22.17], [10.488, 9.637, 22.173], [1.93, 3.843, 17.925], [5.201, 4.358, 18.16], [10.488, 3.014, 23.639], [6.986, 0.575, 23.7], [1.738, 2.977, 21.685], [6.98, 9.383, 20.048], [0.022, 4.105, 19.911], [3.488, 5.825, 23.697], [7.192, 6.08, 11.893], [8.737, 8.227, 21.688], [5.239, 0.251, 21.881], [1.494, 2.247, 16.098], [5.02, 9.504, 17.982], [5.236, 5.502, 21.882], [1.441, 6.218, 18.887], [6.987, 9.638, 22.175], [2.087, 8.871, 17.761], [1.739, 6.972, 23.268], [5.264, 2.944, 19.59], [3.669, 6.578, 16.808], [1.971, 7.672, 15.976], [8.736, 0.251, 21.886], [10.294, 1.618, 19.713], [5.238, 1.722, 23.268], [6.584, 7.046, 18.932], [8.737, 1.723, 23.27], [5.237, 6.972, 23.271], [6.986, 5.826, 23.695], [3.516, 8.792, 15.097], [3.197, 0.084, 18.103], [0.163, 1.051, 15.377], [10.488, 0.575, 23.695], [1.739, 1.724, 23.268], [9.0, 6.335, 18.555], [10.482, 8.85, 19.948], [1.799, 8.027, 19.591], [6.986, 4.388, 22.17], [6.918, 1.776, 18.942], [10.488, 4.388, 22.169], [8.665, 3.875, 17.912], [7.024, 4.165, 20.055], [0.391, 8.539, 15.244], [8.625, 8.179, 19.362], [1.74, 5.502, 21.878], [3.346, 5.373, 18.401], [3.484, 8.266, 23.64], [8.737, 2.977, 21.686], [0.007, 5.01, 17.909], [6.922, 10.493, 17.524], [4.914, 6.387, 13.748], [3.738, 6.921, 19.634], [3.507, 0.949, 16.276], [6.522, 4.766, 13.96], [0.17, 3.744, 16.108], [6.599, 5.792, 16.22], [3.721, 1.63, 19.337], [2.049, 6.31, 14.394], [6.092, 9.847, 15.555], [0.13, 10.064, 14.468], [8.511, 5.843, 14.279], [8.615, 6.854, 12.76], [0.069, 5.309, 14.597], [0.502, 6.299, 16.487], [5.332, 7.539, 15.639], [3.264, 6.248, 13.096], [4.431, 10.412, 15.081], [10.318, 6.11, 12.379], [4.966, 3.271, 14.363]]}, "structure_after_r2SCAN": {"cell_angstrom": [10.5, 10.5, 29.0], "elements": "Si O O O O O O O O O Si Si O Si O O O O O Si O O Si Si Si O O Si O O O O O Si Si Si Si O O O Si O Si O O Si O Si O O O O O O O Si Si O O Si O Si Si O O Si O O O O O Si Hf Hf O Hf Hf O O O Hf O Hf O O O O O O O O O O O Hf Hf O O O O O O O O O O O Hf O O O Hf O Hf Hf O Hf O O Hf O Hf Hf O O Hf O O Hf O O Hf Hf O Hf O O O Hf O Hf O O Hf Y O O O Y O O O O O Ga O Ga Y O Y Ga Ga O O", "tags": "01001000000011111010000110011010001111010101011010101011001001100001111011121212221222222221112211222112122112121211121212221112211121211112122111111111111111111111", "positions_angstrom": [[1.001, 0.464, 6.298], [0.866, 9.583, 10.083], [0.733, 9.462, 5.672], [10.414, 1.648, 5.957], [2.826, 9.224, 11.902], [9.079, 9.995, 8.636], [3.467, 5.588, 7.511], [7.79, 6.24, 5.31], [2.524, 7.428, 5.685], [0.857, 7.606, 7.623], [3.625, 1.691, 6.762], [9.263, 5.832, 5.893], [9.594, 2.181, 12.31], [4.239, 10.013, 11.957], [7.528, 0.534, 12.154], [7.216, 3.094, 12.73], [8.104, 8.613, 13.061], [1.061, 4.887, 7.86], [3.913, 0.52, 13.276], [0.24, 6.236, 8.253], [2.949, 3.075, 7.249], [9.174, 3.035, 7.99], [0.988, 7.881, 6.021], [6.472, 5.641, 10.549], [4.159, 3.477, 10.637], [4.939, 6.402, 5.362], [7.831, 2.153, 5.932], [0.349, 2.171, 11.26], [0.107, 6.188, 9.842], [4.55, 7.909, 7.442], [5.25, 4.622, 11.022], [6.599, 3.22, 7.99], [0.977, 0.293, 7.904], [2.572, 4.368, 8.123], [7.994, 2.074, 11.843], [0.017, 0.071, 9.143], [0.569, 5.428, 11.203], [7.48, 9.043, 10.493], [10.41, 6.859, 5.3], [5.578, 9.212, 12.382], [3.802, 6.824, 6.477], [7.906, 2.343, 10.229], [9.294, 2.764, 6.366], [7.635, 4.833, 9.703], [5.089, 1.95, 6.094], [7.157, 9.473, 12.015], [3.006, 4.074, 9.651], [7.906, 3.385, 8.967], [1.451, 1.057, 11.759], [3.947, 0.714, 7.995], [4.968, 2.338, 9.823], [9.305, 6.053, 7.517], [10.364, 1.51, 9.87], [6.349, 5.993, 7.472], [2.024, 6.028, 11.565], [3.475, 2.226, 13.54], [7.565, 9.588, 8.966], [6.233, 4.165, 5.535], [0.279, 9.218, 12.495], [6.339, 5.727, 5.866], [6.504, 0.295, 8.74], [5.023, 0.847, 9.206], [1.352, 9.901, 11.588], [2.498, 0.951, 5.85], [7.126, 8.416, 7.947], [6.422, 2.822, 6.403], [9.533, 4.225, 5.641], [0.691, 3.759, 11.116], [5.78, 6.878, 9.717], [3.491, 2.884, 11.999], [4.494, -0.013, 10.462], [5.906, 7.376, 8.177], [0.633, 1.756, 19.27], [7.783, 1.9, 19.316], [2.014, 2.173, 14.279], [7.755, 6.073, 22.999], [4.222, 7.423, 19.36], [0.752, 7.327, 21.415], [2.383, 8.602, 19.746], [0.755, -0.648, 21.609], [2.504, 8.739, 21.898], [4.254, 7.327, 21.417], [6.23, 4.464, 17.805], [9.507, 4.923, 23.422], [2.504, 2.116, 23.37], [7.754, 4.6, 21.613], [9.504, 7.363, 23.371], [4.253, 2.077, 21.413], [6.0, 2.115, 23.369], [6.004, 7.366, 23.374], [2.506, -0.324, 23.423], [0.666, 0.464, 17.639], [2.493, 3.217, 19.821], [7.503, 8.331, 17.498], [2.505, 3.488, 21.898], [9.504, 8.738, 21.901], [1.01, 3.016, 17.66], [4.256, 3.546, 17.902], [9.505, 2.115, 23.368], [6.003, -0.324, 23.428], [0.755, 2.078, 21.413], [5.985, 8.52, 19.766], [-0.937, 3.231, 19.62], [2.505, 4.925, 23.426], [7.013, 6.218, 11.942], [7.754, 7.327, 21.417], [4.256, -0.648, 21.609], [0.77, 1.43, 15.781], [4.047, 8.564, 17.684], [4.253, 4.602, 21.61], [0.457, 5.361, 18.626], [6.004, 8.738, 21.903], [1.076, 8.044, 17.47], [0.756, 6.072, 22.997], [4.308, 2.111, 19.316], [2.724, 5.849, 16.66], [0.987, 6.855, 15.678], [7.753, -0.649, 21.614], [9.348, 0.748, 19.415], [4.255, 0.823, 22.997], [5.604, 6.176, 18.676], [7.754, 0.824, 22.998], [4.254, 6.073, 22.999], [6.003, 4.926, 23.423], [2.619, 7.975, 14.73], [2.237, -0.779, 17.847], [-0.374, 0.166, 14.95], [9.505, -0.324, 23.424], [0.756, 0.825, 22.996], [8.065, 5.475, 18.29], [9.496, 7.985, 19.684], [0.811, 7.163, 19.307], [6.003, 3.489, 21.898], [5.965, 0.946, 18.707], [9.505, 3.489, 21.898], [7.74, 3.017, 17.617], [6.072, 3.31, 19.792], [-0.517, 7.598, 14.635], [7.648, 7.299, 19.096], [0.757, 4.603, 21.607], [2.388, 4.544, 18.145], [2.5, 7.366, 23.368], [7.754, 2.077, 21.415], [-0.914, 4.148, 17.557], [5.966, 9.673, 17.349], [4.393, 6.074, 13.735], [2.739, 6.05, 19.433], [2.648, 0.086, 16.04], [6.038, 4.54, 13.768], [-0.656, 2.847, 15.795], [5.849, 5.136, 16.028], [2.808, 0.755, 19.063], [1.385, 5.454, 14.246], [5.186, 9.073, 15.377], [-0.754, 9.248, 13.97], [8.059, 5.426, 14.275], [8.453, 6.696, 13.029], [-0.596, 4.323, 14.184], [-0.325, 5.415, 16.168], [4.489, 6.869, 15.784], [2.701, 6.152, 13.204], [3.556, 9.62, 14.79], [9.892, 5.714, 12.273], [4.632, 2.917, 14.351]]}, "run_times": ["melt and quench of 2 cells with the learned potential PET-MAD, 64 runs (164 atoms): 1,965 to 5,488 s each on 4 vCPUs (AMD EPYC, Intel Xeon).", "r²SCAN relaxation, 127 runs (164 atoms): 103 to 983 s each on 16 vCPUs (AMD EPYC, Intel Xeon).", "HSE06 single point, 4 runs (164 atoms): 441 to 606 s each on 16 vCPUs (AMD EPYC)."]}